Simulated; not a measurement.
{"formula": "K2TeSe2", "space_group": "Cmc2_1", "property": "orbital make-up of the electronic states", "method": {"name": "r²SCAN+rVV10, with Löwdin's projections of the states", "program": "our DFT code", "known_error": "In our tests on 61 crystals, our DFT code and VASP agreed within 0.05 eV on a centre and 1 point on a share nine times in ten, but another choice of orbitals often changes a share by 10 to 60% of itself, and typically moves a centre by 0.1 eV, or by 0.3 for an early metal's d and 0.7 for a metal's p."}, "notes": ["Our DFT code projects the states on free atoms' orbitals, made orthogonal by Löwdin's method, and our own script averages over energy, so counts and shares are approximate.", "A shell's centre is the mean energy of the middle 80% of its filled states, over all its element's atoms, and its marks are the means around their 10% and 90% points. Its count includes its share of the bonds, so a formally empty shell has one too.", "Energies are from the valence-band top, and states are counted down to −17 eV. A shell may have gaps between its marks, so its centre is a mean and needn't be a level. Weight in a distant band can pull a mark far out, and the centre too.", "The shares of the highest filled and the lowest empty state are means over any states that are degenerate with them. Those within 0.3 eV can differ, since a flatter band nearby can outweigh that state.", "The rest of the states lies in shells that aren't named, such as most elements' outer s, or in no orbital, as between the atoms. Most metals' empty p shells aren't projected on, so their neighbours' counts and shares take in part of that weight.", "These states are calculated without spin–orbit coupling, which would split Se 4p and Te 5p.", "The remaining notes are on the crystal's structure and ground state.", "Without spin–orbit coupling, a narrow gap in r²SCAN+rVV10 of a compound of Sb, Te, Hg or Tl can be too wide as well as too narrow."], "structure": {"cell": {"a": 7.807, "b": 10.419, "c": 7.697}, "sites": [["K", "4a", 0, 0.0802, 0], ["K", "4a", 0, 0.3983, 0.1975], ["Te", "4a", 0, 0.2773, 0.6326], ["Se", "8b", 0.2519, 0.1556, 0.3388]], "relaxed_in": "r²SCAN+rVV10", "starting_structure": "a calculated one, made by putting other elements into a structure from the Materials Project or the Crystallography Open Database and relaxing it with the learned potential PET-OMat"}, "values": {"filled_shells": {"K 3p": {"electrons_per_atom": 6.0, "centre_eV": -13.85, "lower_mark_eV": -14.1, "upper_mark_eV": -13.5}, "Te 5s": {"electrons_per_atom": 1.9, "centre_eV": -11.14, "lower_mark_eV": -13.9, "upper_mark_eV": -6.8}, "Te 5p": {"electrons_per_atom": 3.9, "centre_eV": -3.05, "lower_mark_eV": null, "upper_mark_eV": -0.5}, "Se 4p": {"electrons_per_atom": 4.8, "centre_eV": -1.96, "lower_mark_eV": -4.5, "upper_mark_eV": -0.7}}, "shares_within_0.3_eV_of_the_valence_band_top_percent": {"Se 4p": 54, "Te 5p": 41, "Te 5s": 2, "the rest": 3}, "shares_within_0.3_eV_of_the_conduction_band_bottom_percent": {"Te 5p": 43, "Se 4p": 39, "Te 5s": 5, "the rest": 13}, "shares_of_the_highest_filled_state_percent": {"Se 4p": 52, "Te 5p": 42, "Te 5s": 4, "the rest": 2}, "shares_of_the_lowest_empty_state_percent": {"Te 5p": 42, "Se 4p": 39, "Te 5s": 5, "the rest": 14}}, "ground_state": {"method": "r²SCAN+rVV10", "program": "our DFT code", "energy_above_hull_meV_per_atom": 0, "magnetic_order": "none"}, "notes_on_the_results": {"notes": ["Part of Te 5p lies far down, among the s bands, which pull its lower mark down to −7.0 eV, so that isn't given as a value.", "The highest energy at which K 3p holds most of the states is −13.39 eV, with no empty range between that and the next filled states."]}, "run_times": {"this_property": ["Our DFT code, r²SCAN+rVV10 single point with density of states (10 atoms, 100 k-points, 648-point k-mesh for the density of states): 71 s on 16 vCPUs (Intel Xeon)."]}}